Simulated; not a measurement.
{"property": "how strain changes a point defect's energies", "host": "zinc-blende CdTe", "formula": "CdTe", "defect": "W on a site of Cd", "symbol": "W_Cd", "method": "Plane-wave PAW DFT, in a supercell of 256 sites with one k-point away from Γ, Gaussian smearing of 0.01 eV and no symmetry, at 0 K and without vibrations, dispersion or spin–orbit coupling. Each charge starts from its own lowest site, structure and spin, which a search of many sites, rebonded shapes and random moves had found in r²SCAN and HSE06, without strain. HSE06 relaxed the atoms to 0.005 eV/Å without strain, and to 0.01 at each strain of the series. DD-r²SCAN and r²SCAN each moved the atoms again, without strain. Each method has its own lattice and elastic constants, and its cutoff's middle is 390 eV in HSE06, 450 eV in DD-r²SCAN and 450 eV in r²SCAN. DD-r²SCAN is a dielectric-dependent global hybrid on r²SCAN, whose 13.3% of exact exchange is the inverse of r²SCAN's optical permittivity. Each relaxed cell was searched for lower electronic states, with an open shell's net spin held. A strained one starts from the unstrained structure and magnetic order, so another form may come lower under strain. Dipoles come from the stress less the perfect supercell's, averaged over the defect's own symmetry. Charged formation energies have Kumagai and Oba's correction, with r²SCAN's static permittivity and its slope in the strain. Their dipoles take the band edge's own slope, in place of the program's estimated offset.", "known_error": "Against measurements, and as a share of their mean size, HSE06 missed the volumes of 12 dopants in Si, Ge, GaAs and diamond by 20% on average, the pressure shifts of 16 levels in Si, Ge, GaAs and InP by 19%, and the traceless dipoles of 6 defects in Si and diamond by 26%, with every clear sign right. Most of those levels' shifts are largely the band's own. No other host was checked, and so no oxide or nitride.", "definitions": "Strain and stress are positive in tension. The conventional cell's a lies along x and its b in the plane of x and y, and tensors are listed as xx, yy, zz, yz, xz and xy. The elastic dipole is minus the formation energy's slope in the strain, with the atoms' chemical potentials fixed. The relaxation volume is that energy's slope in the pressure, where 1 Å³ is 6.24 meV/GPa. It's the crystal's change of volume at a fixed number of sites. An atom's listed neighbours are only its nearest, and may leave out bonds that are over about a tenth longer. A charged defect's values depend on where its electrons go, and have the Fermi level tied to the valence band's top unless they name the conduction band. Where a strain splits either edge, dipoles and slopes take its mean, while the series takes the highest valence state and the lowest conduction one. Under biaxial strain the crystal is a film on the named plane with a free face, and under uniaxial stress a bar along the named direction with free sides, both by linear elasticity. Slopes are for the printed orientation under each equivalent plane or direction. The series takes at each sign the one that lowers the energy most, as if the defect could turn. Each charge is oriented and turned by itself, so the difference of two charges' printed slopes needn't be a level's.", "notes": ["At a biaxial strain of +1% in HSE06, the charge +1 may have changed its form, as an atom moved 0.19 Å and its energy is 17 meV lower than the stresses account for."], "host_crystal": {"space_group": "F-43m", "a_b_c_Å": {"HSE06": [6.564, 6.564, 6.564], "DD-r²SCAN": [6.542, 6.542, 6.542], "r²SCAN": [6.557, 6.557, 6.557]}, "volume_per_atom_Å3": {"HSE06": 35.35, "DD-r²SCAN": 34.99, "r²SCAN": 35.25}, "bulk_modulus_GPa": {"HSE06": 40, "DD-r²SCAN": 42, "r²SCAN": 40}, "elastic_constants_in_HSE06_GPa": {"C11": 52, "C12": 33, "C44": 20}, "band_gap_eV": {"HSE06": 1.5, "DD-r²SCAN": 1.83, "r²SCAN": 1.17}, "gap_under_pressure_meV_per_GPa": {"HSE06": 86.0, "DD-r²SCAN": 83.7, "r²SCAN": 79.7}, "dipole_to_add_per_unit_charge_for_the_conduction_band_in_HSE06_eV": [3.4, 3.4, 3.4, 0.0, 0.0, 0.0]}, "states": [{"charge": 2, "net_spin_μB": 2, "structure_in_HSE06": {"point_group_within_0.04_Å": "-43m", "in_words": "One W has 4 Te at 2.64 Å, and lies on a site of Cd, which in the perfect crystal has 4 neighbours at a mean 2.84 Å. The largest moments, in μB, are 1.61 on W.", "nearest_atoms_Å": ["W 0.00 0.00 0.00", "Te -1.52 -1.52 -1.52", "Te 1.52 1.52 -1.52", "Te 1.52 -1.52 1.52", "Te -1.52 1.52 1.52"]}, "Bader_charges_and_volumes_in_HSE06": "W +0.96 e and 23.7 Å³; the perfect host's Cd +0.63 e and 24.9 Å³; the perfect host's Te -0.63 e and 45.7 Å³", "elastic_dipole_eV": {"HSE06": [1.8, 1.8, 1.8, 0.0, 0.0, 0.0], "DD-r²SCAN": [1.8, 1.8, 1.8, 0.0, 0.0, 0.0], "r²SCAN": [1.6, 1.6, 1.6, 0.0, 0.0, 0.0]}, "relaxation_volume_Å3": {"HSE06": 7.5, "DD-r²SCAN": 6.9, "r²SCAN": 6.2}, "relaxation_volume_with_the_Fermi_level_at_the_conduction_band_Å3": {"HSE06": 35.0, "DD-r²SCAN": 33.7, "r²SCAN": 31.7}, "slopes_of_the_formation_energy": {"meV_per_%_of_biaxial_strain": {"(0 0 1), (0 1 0), (1 0 0)": {"HSE06": -13, "DD-r²SCAN": -12, "r²SCAN": -10}}, "meV_per_%_of_strain_under_uniaxial_stress": {"[1 1 0], [1 -1 0], [1 0 -1], [0 1 1], [0 1 -1], [1 0 1]": {"HSE06": -6, "DD-r²SCAN": -6, "r²SCAN": -5}}}}, {"charge": 1, "net_spin_μB": 3, "structure_in_HSE06": {"point_group_within_0.04_Å": "3m", "in_words": "One W has 4 Te at 2.69 to 2.70 Å, and lies 0.20 Å from a site of Cd, which in the perfect crystal has 4 neighbours at a mean 2.84 Å. The largest moments, in μB, are 2.38 on W.", "nearest_atoms_Å": ["W 0.00 0.00 0.00", "Te -1.55 -1.56 -1.55", "Te 1.66 1.66 -1.34", "Te 1.66 -1.34 1.66", "Te -1.33 1.66 1.66"]}, "Bader_charges_and_volumes_in_HSE06": "W +0.88 e and 25.8 Å³", "elastic_dipole_eV": {"HSE06": [-0.7, -0.7, -0.7, 1.1, 1.1, 1.1], "DD-r²SCAN": [-0.7, -0.7, -0.7, 1.1, 1.1, 1.1], "r²SCAN": [-0.8, -0.8, -0.8, 1.1, 1.1, 1.1]}, "relaxation_volume_Å3": {"HSE06": -3.0, "DD-r²SCAN": -2.7, "r²SCAN": -3.1}, "relaxation_volume_with_the_Fermi_level_at_the_conduction_band_Å3": {"HSE06": 10.8, "DD-r²SCAN": 10.7, "r²SCAN": 9.7}, "slopes_of_the_formation_energy": {"meV_per_%_of_biaxial_strain": {"(0 0 1), (0 1 0), (1 0 0)": {"HSE06": 5, "DD-r²SCAN": 5, "r²SCAN": 5}}, "meV_per_%_of_strain_under_uniaxial_stress": {"[1 1 0], [0 1 1], [1 0 1]": {"HSE06": -9, "DD-r²SCAN": -9, "r²SCAN": -8}, "[1 -1 0], [1 0 -1], [0 1 -1]": {"HSE06": 14, "DD-r²SCAN": 14, "r²SCAN": 13}}}}, {"charge": 0, "net_spin_μB": 4, "structure_in_HSE06": {"point_group_within_0.04_Å": "-42m", "in_words": "One W has 4 Te at 2.75 Å, and lies on a site of Cd, which in the perfect crystal has 4 neighbours at a mean 2.84 Å. The largest moments, in μB, are 3.12 on W, 0.10 on Te, 0.10 on Te and 0.10 on Te.", "nearest_atoms_Å": ["W 0.00 0.00 0.00", "Te -1.65 -1.65 -1.47", "Te 1.65 1.65 -1.47", "Te 1.65 -1.65 1.46", "Te -1.65 1.65 1.47"]}, "Bader_charges_and_volumes_in_HSE06": "W +0.72 e and 28.4 Å³", "elastic_dipole_eV": {"HSE06": [-0.4, -0.4, -4.1, 0.0, 0.0, 0.0], "DD-r²SCAN": [-0.4, -0.4, -4.2, 0.0, 0.0, 0.0], "r²SCAN": [-0.4, -0.4, -4.1, 0.0, 0.0, 0.0]}, "relaxation_volume_Å3": {"HSE06": -6.6, "DD-r²SCAN": -6.3, "r²SCAN": -6.6}, "slopes_of_the_formation_energy": {"meV_per_%_of_biaxial_strain": {"(0 0 1)": {"HSE06": -45, "DD-r²SCAN": -49, "r²SCAN": -46}, "(0 1 0), (1 0 0)": {"HSE06": 40, "DD-r²SCAN": 41, "r²SCAN": 40}}, "meV_per_%_of_strain_under_uniaxial_stress": {"[1 1 0], [1 -1 0]": {"HSE06": -22, "DD-r²SCAN": -25, "r²SCAN": -23}, "[1 0 -1], [0 1 1], [0 1 -1], [1 0 1]": {"HSE06": 20, "DD-r²SCAN": 20, "r²SCAN": 20}}}}], "levels": [{"transition": "(+2/+1)", "above_the_valence_band_eV": {"HSE06": 0.77, "DD-r²SCAN": 0.86, "r²SCAN": 0.67}, "growth_of_its_distance_from_the_valence_band_meV_per_GPa": {"HSE06": -65, "DD-r²SCAN": -60, "r²SCAN": -58}, "growth_of_its_distance_from_the_conduction_band_meV_per_GPa": {"HSE06": 151, "DD-r²SCAN": 144, "r²SCAN": 138}}, {"transition": "(+1/0)", "above_the_valence_band_eV": {"HSE06": 1.24, "DD-r²SCAN": 1.37, "r²SCAN": 1.12}, "growth_of_its_distance_from_the_valence_band_meV_per_GPa": {"HSE06": -23, "DD-r²SCAN": -23, "r²SCAN": -22}, "growth_of_its_distance_from_the_conduction_band_meV_per_GPa": {"HSE06": 109, "DD-r²SCAN": 106, "r²SCAN": 102}}], "agreement_of_the_methods": "Each of the defect's volumes and slopes has 3 methods. Of the 16 that aren't close to zero, they agree on every sign, and their range is a median 9% of the largest size. They agree on the order of the charges' volumes.", "series_in_HSE06": {"hydrostatic_pressure": {"volume_change_%": [-1.5, 0.0, 1.5], "pressure_GPa": [0.61, 0.0, -0.57], "band_gap_eV": [1.552, 1.501, 1.45], "charge_+2": {"change_in_formation_energy_meV": [28, 0, -29], "the_same_at_the_conduction_band_meV": [130, 0, -130], "mean_distance_from_W_to_its_4_nearest_Te_Å": [2.633, 2.639, 2.645]}, "charge_+1": {"change_in_formation_energy_meV": [-11, 0, 10], "the_same_at_the_conduction_band_meV": [40, 0, -40], "mean_distance_from_W_to_its_4_nearest_Te_Å": [2.693, 2.701, 2.709]}, "charge_0": {"change_in_formation_energy_meV": [-25, 0, 24], "mean_distance_from_W_to_its_4_nearest_Te_Å": [2.745, 2.755, 2.765]}, "(+2/+1)_above_the_valence_band_eV": [0.734, 0.772, 0.811], "(+1/0)_above_the_valence_band_eV": [1.224, 1.238, 1.252]}, "biaxial_strain_on_(0 0 1)_unless_another_is_named": {"strain_%": [-2.0, -1.0, 0.0, 1.0, 2.0], "stress_GPa": [-0.88, -0.43, 0.0, 0.41, 0.79], "volume_change_per_unit_strain": 0.7, "band_gap_eV": [1.487, 1.497, 1.501, 1.427, 1.356], "rise_of_the_valence_top_beyond_its_mean_slope_meV": [56, 27, 0, 48, 92], "what_spin–orbit_coupling_would_add_to_that_rise_meV": [2, 1, 0, -23, -43], "charge_+2": {"change_in_formation_energy_meV": [131, 65, 0, 82, 151], "the_same_at_the_conduction_band_meV": [104, 58, 0, -65, -138], "mean_distance_from_W_to_its_4_nearest_Te_Å": [2.634, 2.636, 2.639, 2.642, 2.645]}, "charge_+1": {"change_in_formation_energy_meV": [-31, -7, 0, 21, 40], "the_same_at_the_conduction_band_meV": [-45, -11, 0, -52, -105], "mean_distance_from_W_to_its_4_nearest_Te_Å": [2.695, 2.698, 2.701, 2.704, 2.708]}, "charge_0": {"plane": ["(0 1 0)", "(0 1 0)", null, "(0 0 1)", "(0 0 1)"], "change_in_formation_energy_meV": [-86, -41, 0, -45, -90], "mean_distance_from_W_to_its_4_nearest_Te_Å": [2.745, 2.75, 2.755, 2.759, 2.764]}, "(+2/+1)_above_the_valence_band_eV": [0.61, 0.7, 0.772, 0.712, 0.661], "(+1/0)_above_the_valence_band_eV": [1.183, 1.204, 1.238, 1.171, 1.108]}, "uniaxial_stress_along_[1 1 0]_unless_another_is_named": {"strain_%": [-1.0, 0.0, 1.0], "stress_GPa": [-0.42, 0.0, 0.41], "volume_change_per_unit_strain": 0.35, "band_gap_eV": [1.472, 1.501, 1.464], "rise_of_the_valence_top_beyond_its_mean_slope_meV": [40, 0, 24], "what_spin–orbit_coupling_would_add_to_that_rise_meV": [-18, 0, -5], "charge_+2": {"change_in_formation_energy_meV": [85, 0, 40], "the_same_at_the_conduction_band_meV": [28, 0, -33], "mean_distance_from_W_to_its_4_nearest_Te_Å": [2.638, 2.639, 2.64]}, "charge_+1": {"direction": ["[1 -1 0]", null, "[1 1 0]"], "change_in_formation_energy_meV": [22, 0, -10], "the_same_at_the_conduction_band_meV": [-7, 0, -46], "mean_distance_from_W_to_its_4_nearest_Te_Å": [2.699, 2.701, 2.702]}, "charge_0": {"direction": ["[1 0 -1]", null, "[1 1 0]"], "change_in_formation_energy_meV": [-22, 0, -22], "mean_distance_from_W_to_its_4_nearest_Te_Å": [2.752, 2.755, 2.757]}, "(+2/+1)_above_the_valence_band_eV": [0.709, 0.772, 0.723], "(+1/0)_above_the_valence_band_eV": [1.194, 1.238, 1.225]}}, "run_times": ["HSE06 relaxation and search for lower states of the perfect supercell, in the DFT code (256 atoms): 171 s on one H100.", "HSE06 relaxation and search for lower states, in the DFT code, 4 runs (256 atoms): 198 to 287 s each on one H100.", "HSE06 relaxations and searches for lower states under strain of the perfect supercell, in the DFT code, 6 runs (256 atoms): 313 to 651 s each on one H100.", "HSE06 relaxations and searches for lower states under strain, in the DFT code, 3 runs (256 atoms): 1,393 to 2,293 s each on one H100.", "DD-r²SCAN relaxation and search for lower states of the perfect supercell, in the DFT code (256 atoms): 246 s on one H100.", "DD-r²SCAN relaxation and search for lower states, in the DFT code, 3 runs (256 atoms): 282 to 400 s each on one H100.", "r²SCAN relaxation and search for lower states of the perfect supercell, in the DFT code (256 atoms): 874 s on 32 vCPUs (Intel Xeon).", "r²SCAN relaxation and search for lower states, in the DFT code, 3 runs (256 atoms): 1,454 to 2,392 s each on 32 vCPUs (AMD EPYC 9755)."]}